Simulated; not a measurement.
{"formula": "Sc4RuCu2In", "space_group": "R-3m", "property": "relaxed structure and formation energy", "method": {"name": "r²SCAN", "program": "dft", "known_error": "On alloys and other crystals with few anions or none in our tests, it missed measured formation enthalpies by 0.05 eV per atom and volumes by 1.5% on average. Its competing phases and elements may have used any of our builds. Put on one zero, their energies agreed within 0.13 meV per atom in nine of ten, but about one magnetic run in fifty ended in another state."}, "notes": ["A learned potential took the relaxation's first steps, and DFT finished it. No distortion of lower symmetry was looked for, except any that an order of spins or orbitals brings, so the crystal may be unstable against one.", "The hull is built from a list of measured and predicted phases of these elements, in the same method. Most of those were relaxed by a learned potential and then loosely by DFT, which in a few left the potential's cell as it was.", "In our tests the cohesive energies of 22 transition metals missed by 0.4 eV per atom on average, and a compound carries its elements' errors in proportion.", "The states at the Fermi level are averaged over about 0.1 eV.", "A label such as Sc1 counts that element's sites, in the structure's order.", "The formation energy is relative to hcp Sc (ferromagnetic in r²SCAN, unlike the real metal; the moments lower that metal by about 40 meV per Sc atom), hcp Ru, fcc Cu and tetragonal In.", "Our list of phases has no other structure of this formula, so none was compared."], "values": {"formation_energy_eV_per_atom": -0.435, "energy_above_hull_meV_per_atom": 30, "cohesive_energy_eV_per_atom": 4.51, "band_gap_eV": 0.0, "states_at_fermi_level_per_eV_per_atom": 0.57, "unenhanced_sommerfeld_coefficient_mJ_per_K2_per_mol_of_atoms": 1.34, "density_g_per_cm3": 5.97, "volume_Å3_per_atom": 18.17, "magnetic_order": "none", "dimensions_of_bonding": 3, "is_polar": false, "nearest_neighbours_Å": {"Sc–Ru": 2.65, "Sc–Cu": 2.78, "Sc–In": 2.95}, "neighbours": {"Sc1": "1 Ru at 2.65 Å, 4 Cu (3 at 2.78 and 1 at 3.02 Å), 3 In at 2.95 Å and 6 Sc (3 at 3.28 and 3 at 3.60 Å)", "Sc2": "4 Cu (1 at 2.79 and 3 at 2.96 Å), 3 Ru at 2.82 Å, 1 In at 3.04 Å and 6 Sc (3 at 3.14 and 3 at 3.28 Å)", "Ru": "8 Sc (2 at 2.65 and 6 at 2.82 Å) [cube]", "Cu": "8 Sc at 2.78 to 3.02 Å and 3 In at 3.27 Å", "In": "8 Sc (6 at 2.95 and 2 at 3.04 Å) and 6 Cu at 3.27 Å"}, "shortest_distances_of_other_pairs_Å": {"Ru–Cu": 3.36}, "lowest_mixture_of_other_formulas": [{"formula": "Sc2RuCu", "space_group": "P4/mmm", "share_of_atoms": 0.5, "formation_energy_eV_per_atom": -0.488, "structure_is_from": "OQMD"}, {"formula": "Sc2Cu2In", "space_group": "P4_2/mnm", "share_of_atoms": 0.312, "formation_energy_eV_per_atom": -0.421, "structure_is_from": "OQMD"}, {"formula": "Sc2In", "space_group": "P6_3/mmc", "share_of_atoms": 0.188, "formation_energy_eV_per_atom": -0.477, "structure_is_from": "the Materials Project"}], "energy_above_that_mixture_meV_per_atom": 30}, "structure": {"cell": {"a": 4.68, "c": 22.999}, "sites": [["Sc", "6c", 0, 0, 0.1151], ["Sc", "6c", 0, 0, 0.3679], ["Ru", "3a", 0, 0, 0], ["Cu", "6c", 0, 0, 0.2465], ["In", "3b", 0, 0, 0.5]], "relaxed_in": "r²SCAN", "before_relaxation": {"source": "a calculated one from the Alexandria database", "space_group": "R-3m", "cell": {"a": 4.709, "c": 23.142}, "sites": [["Sc", "6c", 0, 0, 0.1151], ["Sc", "6c", 0, 0, 0.3678], ["Ru", "3a", 0, 0, 0], ["Cu", "6c", 0, 0, 0.2456], ["In", "3b", 0, 0, 0.5]]}}, "notes_on_the_results": {"notes": ["No lower state came from starting with parallel or opposed spins."]}, "run_times": {"relaxation_and_ground_state": ["The learned potential PET-MAD, first guess at the structure, which DFT may not use (8 atoms): 12 s on 4 vCPUs (AMD EPYC).", "r²SCAN single point, 11 runs: from 8 s (8 atoms, 64 k-points, spin-polarised) to 36 s (16 atoms, 128 k-points, spin-polarised, light settings) on 4 vCPUs (AMD EPYC), summing to 3.6 min.", "r²SCAN relaxation (8 atoms, 256 k-points, 6 steps): 20 s on 4 vCPUs (AMD EPYC).", "r²SCAN single point with band energies (8 atoms, 338 k-points, bands at 154 k-points): 24 s on 4 vCPUs (AMD EPYC).", "Together these used 18 vCPU-minutes."]}}